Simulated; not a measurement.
{"formula": "CsLaS2", "space_group": "R-3m", "property": "Seebeck coefficient against doping and temperature", "of": {"carriers": "holes"}, "method": {"name": "Boltzmann equation at a constant relaxation time, on r²SCAN's bands with spin–orbit coupling and without rVV10", "program": "The DFT code and BoltzTraP2 26.3.1", "known_error": "In our only tests with gaps over 1 eV in r²SCAN, on three oxides and TiCoSb, whose gaps reach 2.2 eV, it fell short of all 14 measured coefficients, typically by a third. Our checks add no k-points between the lines that a note describes, so a value can occasionally be off by several times what they show, above all where many bands cross near an edge, as in a supercell."}, "notes": ["Each mass is that of one parabolic band with as many holes and the same conductivity or Seebeck coefficient.", "The values without an axis are for grains of all orientations side by side.", "While one sign of carrier conducts, the coefficient depends on how the relaxation time changes with energy, and not on its length. The second set of values has scattering in proportion to the density of states, which in doped crystals missed measurements by more, nearly always falling short, and sometimes had the wrong sign.", "Doping only moves the Fermi level in the static crystal's bands, which is crude at 10²¹ per cm³. Phonon drag and polarons are left out, and whether the crystal can be so doped or so heated isn't calculated.", "The remaining notes are on the crystal's structure and ground state.", "The gap in r²SCAN+rVV10 is typically 20 to 30% too narrow, by our tests."], "caution": "Some of these results are doubtful; see the notes after them.", "values": {"net_doping_per_cm3": [1e+18, 1e+19, 1e+20, 1e+21], "seebeck_coefficient_microvolt_per_K": {"300 K": [694, 497, 307, 140], "600 K": [802, 604, 406, 217], "900 K": [851, 652, 454, 259]}, "seebeck_coefficient_with_scattering_by_density_of_states_microvolt_per_K": {"300 K": [537, 341, 163, 58], "600 K": [697, 499, 305, 138], "900 K": [781, 583, 386, 204]}, "seebeck_coefficient_by_axis_microvolt_per_K": {"a": {"300 K": [686, 489, 301, 137], "600 K": [802, 603, 406, 218], "900 K": [854, 656, 458, 264]}, "c": {"300 K": [718, 520, 326, 147], "600 K": [804, 605, 407, 214], "900 K": [840, 642, 444, 247]}}, "conductivity_over_relaxation_time_1e18_per_ohm_m_s": {"300 K": [0.016, 0.16, 1.6, 13], "600 K": [0.011, 0.11, 1.1, 10], "900 K": [0.0087, 0.087, 0.87, 8.2]}, "conductivity_over_relaxation_time_by_axis_1e18_per_ohm_m_s": {"a": {"300 K": [0.019, 0.19, 1.8, 14], "600 K": [0.012, 0.12, 1.2, 11], "900 K": [0.0097, 0.097, 0.97, 9.2]}, "c": {"300 K": [0.012, 0.12, 1.2, 11], "600 K": [0.0087, 0.087, 0.86, 8.0], "900 K": [0.0068, 0.067, 0.67, 6.4]}}, "fermi_level_below_the_valence_band_top_eV": {"300 K": [-0.12, -0.06, 0.0, 0.08], "600 K": [-0.34, -0.22, -0.1, 0.03], "900 K": [-0.58, -0.4, -0.22, -0.03]}, "conductivity_mass_in_electron_masses": {"300 K": [1.7, 1.7, 1.8, 2.1], "600 K": [2.6, 2.6, 2.6, 2.8], "900 K": [3.2, 3.2, 3.2, 3.4]}, "seebeck_mass_in_electron_masses": {"300 K": [4.7, 4.8, 5.0, 5.5], "600 K": [5.5, 5.5, 5.5, 5.5], "900 K": [5.3, 5.3, 5.3, 5.3]}, "highest_power_factor_over_relaxation_time_1e10_W_per_m_K2_s": {"300 K": 26, "600 K": 47, "900 K": 55}, "doping_at_that_power_factor_per_cm3": {"300 K": 8e+20, "600 K": 1e+21, "900 K": 1e+21}, "seebeck_coefficient_at_that_power_factor_microvolt_per_K": {"300 K": 158, "600 K": 217, "900 K": 259}, "gap_of_these_bands_eV": 2.77}, "structure": {"cell": {"a": 4.31, "c": 24.087}, "sites": [["Cs", "3a", 0, 0, 0], ["La", "3b", 0, 0, 0.5], ["S", "6c", 0, 0, 0.2298]], "relaxed_in": "r²SCAN+rVV10", "starting_structure": "a calculated one from the Materials Project"}, "ground_state": {"method": "r²SCAN+rVV10", "program": "dft", "energy_above_hull_meV_per_atom": 0, "magnetic_order": "none"}, "notes_on_the_results": {"notes": ["The bands have a gap of 2.77 eV, against a gap of 2.82 eV without spin–orbit coupling. r²SCAN puts empty f bands too low and filled ones too high, so these results would be unreliable if the narrow f bands of La lay near a band edge, which this calculation doesn't tell.", "Within 0.3 eV of their top, the valence bands have maxima at Γ (one valley), at a point near k = (0.26, 0, 1.01) (6 valleys, 0.04 eV lower), at Γ (one valley, 0.06 eV lower) and at Γ (one valley, 0.18 eV lower). Here k is in the reciprocal axes of the conventional cell. Valleys with a barrier of under 15 meV between them count as one. Where two bands cross, the interpolation can make the crossing look like a valley.", "The sums count the calculated bands' states within 1.2 eV of the band edges, with BoltzTraP2's limit on the Fermi function's argument (fd._FD_XMAX) set to 60. For the second set, our script finds the mean squared velocity at each energy in bins of 0.005 meV, on up to eight randomly shifted k-meshes.", "BoltzTraP2 interpolated the bands from 1,093 k-points that symmetry leaves distinct, and misses further points near the edges by about 1 meV. The crystal's lattice planes lie up to 8.0 Å apart, so each k-point near a band edge was put on a line of 16 across the zone, at right angles to those planes. As a check, the sums were repeated with lines of half as many, and with a Fourier series that is smoother from one line to the next, each time with other random shifts. That changes the given tables of Seebeck coefficients and conductivities by 2% or less, with a coefficient's size taken as at least 86 μV/K and at most 500.", "The highest power factor is sought among the dopings of 10¹⁷ to 10²¹ per cm³ that give the coefficient the carriers' own sign, and leave the Fermi level within 0.5 eV of the gap. At 600 and 900 K it is still rising at one of those limits."]}, "run_times": {"this_property": ["r²SCAN single point, 2 runs (4 atoms): 6 s (81 k-points) and 7 s (338 k-points) on 4 vCPUs (AMD EPYC).", "r²SCAN single point with band energies, 3 runs (4 atoms, 81 k-points): from 5 s (bands at 15 k-points) to 8 s (bands at 51 k-points) on 4 vCPUs (AMD EPYC), summing to 20 s.", "r²SCAN+SOC single point with band energies, 2 runs (4 atoms, 81 k-points): 25 s (bands at 52 k-points) and 27 s (bands at 42 k-points) on 4 vCPUs (Intel Xeon).", "r²SCAN+SOC single point with band energies (4 atoms, 81 k-points, bands at 130 k-points): 23 s on 16 vCPUs (Intel Xeon).", "r²SCAN+SOC single point with band energies, 4 runs (4 atoms, 81 k-points): from 30 s (bands at 228 k-points) to 88 s (bands at 229 k-points) on 4 vCPUs (Intel Xeon), summing to 4.5 min.", "BoltzTraP2, band interpolation and Boltzmann transport, 3 runs (4 atoms, 7 bands): from 14 s to 16 s (both of those: 1,093 irreducible k-points) on 4 vCPUs (Intel Xeon), summing to 45 s.", "BoltzTraP2, band interpolation and search for valleys (4 atoms, 7 bands, 184 irreducible k-points): 4 s on 4 vCPUs (AMD EPYC).", "Together these used 33 vCPU-minutes."]}}